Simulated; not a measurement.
{"formula": "Zr2AsS2", "space_group": "R-3m", "property": "Bader charges", "method": {"name": "r²SCAN+rVV10, with Bader's analysis of the density", "program": "our DFT code", "known_error": "In our tests on over 100 crystals, our DFT code's and VASP's mean charges of an element differed by 0.01 e in the median, and by about 0.3 e at most, in perchlorates, where our DFT code's match a calculation with all the electrons."}, "notes": ["A Bader charge is not an oxidation state: in a salt it's usually smaller, and in an alloy it also counts how the atoms share the space.", "Our own script averages the atoms' charges, and gives any maximum of the density on a bond between two like atoms of a non-metal or metalloid to those atoms.", "Electrons between the atoms, as in an electride, count as an atom's unless the density has a maximum there."], "structure": {"cell": {"a": 3.733, "c": 27.132}, "sites": [["Zr", "6c", 0, 0, 0.3942], ["As", "3a", 0, 0, 0], ["S", "6c", 0, 0, 0.2208]], "relaxed_in": "r²SCAN+rVV10", "starting_structure": "a calculated one from the Alexandria database"}, "values": {"mean_charges_e": {"Zr": 1.94, "As": -1.66, "S": -1.11}, "mean_basin_volumes_Å3": {"Zr": 13.3, "As": 25.4, "S": 28.5}}, "ground_state": {"method": "r²SCAN+rVV10", "program": "our DFT code", "energy_above_hull_meV_per_atom": 78, "magnetic_order": "none"}, "run_times": {"this_property": ["Our DFT code, r²SCAN+rVV10 single point with Bader charges (5 atoms, 1,024 k-points): 22 s on 4 vCPUs (Intel Xeon)."]}}